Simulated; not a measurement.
{"formula": "Nd2AuP2O", "space_group": "C2/m", "property": "band gap", "method": {"name": "HSE06, without phonons or spin–orbit coupling", "program": "our DFT code", "known_error": "In our tests HSE06 closed several narrow gaps, of up to 0.3 eV, and an optical one of 0.75 eV. A zero can also be false where the real crystal has a lower symmetry."}, "notes": ["The calculation keeps the crystal's symmetry, so it could miss a gap that needs orbitals or charges to order, or atoms to pair.", "The remaining notes are on the crystal's structure and ground state.", "Nd is calculated as trivalent, with its 4f electrons held in the core, so their moment and levels are left out. Its PAW file is pslibrary's, regenerated with an added f projector that was set by agreement with VASP.", "The ground state's values with spin–orbit coupling are our DFT code's without it, plus the changes that VASP finds in r²SCAN, since our DFT code can't add it with our PAW files that hold 4f electrons in the core."], "caution": "Some of these results are doubtful; see the notes after them.", "structure": {"cell": {"a": 15.27, "b": 4.225, "c": 9.926, "beta": 130.83}, "sites": [["Nd", "4i", 0.1326, 0, 0.3132], ["Nd", "4i", 0.1751, 0, 0.7327], ["Au", "4i", 0.4133, 0, 0.1266], ["P", "4i", 0.1456, 0, 0.0261], ["P", "4i", 0.4506, 0, 0.5459], ["O", "4i", 0.2792, 0, 0.631]], "relaxed_in": "r²SCAN", "starting_structure": "a measured one from the Crystallography Open Database"}, "values": {"band_gap_eV": 0.0}, "ground_state": {"method": "r²SCAN", "program": "our DFT code", "energy_above_hull_meV_per_atom": 0, "band_gap_eV": 0.0, "band_gap_with_spin_orbit_eV": 0.0, "magnetic_order_without_4f_moments": "none"}, "notes_on_the_results": {"notes": ["The valence and conduction bands overlap, by at least 0.12 eV.", "With spin–orbit coupling a gap may open where bands touch or cross.", "The remaining notes are on the crystal's structure and ground state.", "The ground state's bands, in r²SCAN, touch or overlap only slightly, and that functional can close a real gap."]}, "run_times": {"this_property": ["Our DFT code, HSE06 single point with band energies (12 atoms, 81 k-points, bands at 7 k-points): 5.9 min on 16 vCPUs (AMD EPYC)."]}}